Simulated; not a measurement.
{"material": "Nb₃Ge on Ga₂AsSb(001)", "family": "metallic compounds on III–V and II–VI semiconductors", "design": {"semiconductor": "Ga2AsSb", "face": "(001)", "contact": "Nb3Ge"}, "name": "Nb₃Ge on Ga₂AsSb(001)", "semiconductor": "Ga2AsSb", "semiconductor_face": "(001)", "contact": "Nb3Ge", "contact_structure": "A15", "contact_space_group": "Pm-3n", "spin": "none, so any magnetic order is left out", "terminating_element": null, "segregated_element": null, "method": "Periodic cells of alternating semiconductor and contact, each with two interfaces and its own orientation of the contact, which takes the strain. The learned potential PET-MAD chose each cell's endings and arrangement. Our DFT code then relaxed all but the semiconductor's middle in r²SCAN (with that build's own PAW datasets, at 480 eV). That build's own runs of the bulk crystals set its energies and levels against tables of the crystals' lattices, energies of formation and HSE06 band edges. Those tables and the comparison with measurements were made beforehand, with older builds of our DFT code. A barrier joins r²SCAN's Fermi level to the bulk's HSE06 band edges through the electrostatic potential in that middle, with spin–orbit coupling in the valence edge. It and the interface energy are means of the cell's two interfaces. The interface energy is against the bulk semiconductor and the strained contact, whose strain energy is the learned potential's, at the chemical potentials given, which are in the middle of any range that is left free, and against the pure element for any added atoms. That with no reservoir has each cell at the potentials that favour it least, of those that the two crystals allow with the difference between the two mixed elements held as given. A relaxation has settled once its forces are under 0.12 eV/Å and the next step promises under 0.03 eV, or once they are under 0.35 eV/Å and two steps have gained under 0.03 eV.", "check_against_measurements": {"summary": "This method failed its comparison with measurements on such contacts. Against 47 published barriers of cleanly laid contacts on III–V crystals, nearly all pure metals and two on an antimony-covered face, it was 0.30 eV off (root mean square), and 0.19 eV too low on average. The difference between two contacts on one crystal was 0.22 eV off, which is worse than the 0.17 eV of predicting none, though the difference between two semiconductors under one metal did beat that. These compounds, the ordered alloys and interface energies are unchecked. So these values are this method's, and aren't known to be a real contact's.", "properties": {}}, "notes": ["with one cell, the barrier is that of the arrangement found, and another search could give a different one", "arsenic's chemical potential is against its layers as r²SCAN relaxed them, which lie much further apart than in grey arsenic", "every interface is clean and at 0 K; the search lets the outer 3 to 4 Å of each crystal mix, which for a reactive metal can take up most or all of the contact, as that may be only 11 Å thick", "the search is short and can miss the lowest arrangement, and the barriers have no image lowering or band bending", "the k-mesh is shifted to leave out the zone's centre, so states at a band's very edge aren't sampled; a negative barrier means that the Fermi level lies in the band, and its size is rough", "VASP supplied the band edges' small steps from the k-mesh to the true extrema, and the spin–orbit shift", "the two mixed elements' chemical potentials differ as the energies of formation of GaAs and GaSb do, or as nearly as the contact allows", "Ga₂AsSb is an ordered crystal, which stands for the alloy with equal parts", "a parent compound's calculated gap is 0.2 to 0.4 eV too narrow, so this crystal's is probably narrower than the real alloy's"], "caution": "Some of these results are doubtful; see the notes after them.", "electron_barrier_eV": 0.22, "hole_barrier_eV": 0.19, "hse06_band_gap_eV": 0.41, "interface_energy_J_per_m2": 0.33, "interface_energy_with_no_reservoir_J_per_m2": 0.72, "values_are": "means over the cells", "cells_without_a_result": 0, "barrier_standard_error_eV": 0.16, "barrier_standard_error_is": "from the difference between a cell's two interfaces", "chemical_potentials_against_the_elements_eV": {"Ga": -0.2, "As": -0.63, "Sb": -0.2, "Nb": -0.22, "Ge": -0.67}, "cells": [{"contact_face": "(110)", "contact_strains_percent": [-0.6, -6.3], "area_angstrom2": 104.6, "formula": "As30Ga48Ge18Nb72Sb24", "electron_barrier_eV": 0.22, "hole_barrier_eV": 0.19, "interface_energy_J_per_m2": 0.33, "rough_electron_barriers_at_the_semiconductors_upper_and_lower_faces_from_the_field_in_its_middle_eV": [0.38, 0.07], "k_mesh": [4, 2, 1], "largest_force_eV_per_angstrom": 0.048, "relaxation_settled": true, "thickest_mixed_layer_angstrom": 0.0, "contact_atoms": 90, "contact_atoms_over_3.6_angstrom_from_the_semiconductors": 54, "structure_from_the_learned_potential": {"lattice_angstrom": [[8.351, -0.0, 0.0], [0.0, 12.527, 0.0], [-1.997, 2.128, 39.388]], "species": ["Ge", "Ge", "Ge", "Ge", "Ge", "Ge", "Nb", "Nb", "Nb", "Nb", "Nb", "Nb", "Nb", "Nb", "Nb", "Nb", "Nb", "Nb", "Nb", "Nb", "Nb", "Nb", "Nb", "Nb", "As", "As", "As", "As", "As", "As", "Ga", "Ga", "Ga", "Ga", "Ga", "Ga", "Sb", "Sb", "Sb", "Sb", "Sb", "Sb", "Ga", "Ga", "Ga", "Ga", "Ga", "Ga", "As", "As", "As", "As", "As", "As", "Ga", "Ga", "Ga", "Ga", "Ga", "Ga", "Sb", "Sb", "Sb", "Sb", "Sb", "Sb", "Ga", "Ga", "Ga", "Ga", "Ga", "Ga", "As", "As", "As", "As", "As", "As", "Ga", "Ga", "Ga", "Ga", "Ga", "Ga", "Sb", "Sb", "Sb", "Sb", "Sb", "Sb", "Ga", "Ga", "Ga", "Ga", "Ga", "Ga", "As", "As", "As", "As", "As", "As", "Ga", "Ga", "Ga", "Ga", "Ga", "Ga", "Sb", "Sb", "Sb", "Sb", "Sb", "Sb", "Ga", "Ga", "Ga", "Ga", "Ga", "Ga", "As", "As", "As", "As", "As", "Nb", "As", "Nb", "Nb", "Nb", "Nb", "Nb", "Nb", "Nb", "Nb", "Nb", "Nb", "Nb", "Nb", "Nb", "Nb", "Nb", "Nb", "Nb", "Ge", "Ge", "Ge", "Ge", "Ge", "Ge", "Nb", "Nb", "Nb", "Nb", "Nb", "Nb", "Nb", "Nb", "Nb", "Nb", "Nb", "Nb", "Nb", "Nb", "Nb", "Nb", "Nb", "Nb", "Ge", "Ge", "Ge", "Ge", "Ge", "Ge", "Nb", "Nb", "Nb", "Nb", "Nb", "Nb", "Nb", "Nb", "Nb", "Nb", "Nb", "Nb", "Nb", "Nb", "Nb", "Nb", "Nb", "Nb"], "cartesian_positions_angstrom": [[1.986, 6.258, -17.226], [6.171, 6.266, -17.229], [3.37, 10.457, -17.164], [4.784, 2.078, -17.15], [7.568, 10.471, -17.14], [0.583, 2.062, -17.121], [-0.05, 4.71, -16.262], [8.212, 7.815, -16.277], [2.641, 3.594, -16.195], [5.513, 8.932, -16.235], [2.772, 0.571, -16.043], [5.385, 11.969, -16.07], [4.081, 6.266, -15.424], [2.679, 8.35, -15.413], [5.482, 4.184, -15.393], [8.25, 12.526, -15.29], [1.312, 10.438, -15.212], [6.839, 2.092, -15.161], [6.745, 6.726, -14.294], [1.424, 5.83, -14.287], [1.211, 2.586, -14.207], [6.944, 9.931, -14.24], [4.169, 1.67, -13.983], [3.976, 10.853, -14.022], [4.758, 8.321, -13.755], [3.41, 4.23, -13.72], [7.626, 4.338, -13.692], [0.542, 8.228, -13.703], [1.957, 12.615, -13.544], [6.179, 12.391, -13.55], [6.552, 2.236, -12.308], [1.786, 10.217, -12.271], [2.207, 2.23, -11.744], [6.329, 6.396, -11.737], [2.019, 6.162, -11.759], [6.152, 10.262, -11.733], [3.912, 10.442, -10.393], [4.45, 2.09, -10.401], [0.007, 2.078, -10.301], [-0.011, 10.462, -10.282], [4.167, 6.268, -10.239], [8.352, 6.27, -10.06], [4.188, 12.523, -8.77], [4.142, 8.388, -8.688], [4.197, 4.151, -8.692], [0.017, 0.005, -8.66], [8.333, 4.131, -8.611], [0.016, 8.41, -8.608], [6.253, -0.012, -7.32], [6.25, 4.149, -7.26], [6.24, 8.392, -7.299], [2.121, 12.555, -7.316], [2.107, 4.139, -7.298], [2.097, 8.382, -7.253], [6.257, 10.449, -5.903], [6.256, 2.066, -5.902], [6.258, 6.282, -5.915], [2.096, 10.471, -5.902], [2.095, 2.087, -5.9], [2.092, 6.255, -5.913], [0.0, 10.439, -4.326], [8.351, 2.088, -4.326], [0.0, 6.264, -4.326], [4.176, 10.439, -4.326], [4.176, 2.088, -4.326], [4.176, 6.264, -4.326], [0.0, 0.0, -2.748], [8.351, 4.176, -2.748], [8.351, 8.351, -2.748], [4.176, 12.527, -2.748], [4.176, 4.176, -2.748], [4.176, 8.351, -2.748], [6.264, -0.0, -1.374], [6.264, 4.176, -1.374], [6.264, 8.351, -1.374], [2.088, 12.527, -1.374], [2.088, 4.176, -1.374], [2.088, 8.351, -1.374], [6.264, 10.439, -0.0], [6.264, 2.088, -0.0], [6.264, 6.264, -0.0], [2.088, 10.439, -0.0], [2.088, 2.088, -0.0], [2.088, 6.264, -0.0], [0.0, 10.439, 1.579], [8.351, 2.088, 1.579], [0.0, 6.264, 1.579], [4.176, 10.439, 1.579], [4.176, 2.088, 1.579], [4.176, 6.264, 1.579], [0.0, 0.0, 3.158], [8.351, 4.176, 3.158], [8.351, 8.351, 3.158], [4.176, 12.527, 3.158], [4.176, 4.176, 3.158], [4.176, 8.351, 3.158], [6.264, -0.0, 4.531], [6.264, 4.176, 4.531], [6.264, 8.351, 4.531], [2.088, 12.527, 4.531], [2.088, 4.176, 4.531], [2.088, 8.351, 4.531], [6.259, 10.423, 5.905], [6.258, 2.088, 5.862], [6.27, 6.28, 5.908], [2.119, 10.475, 5.953], [2.088, 2.09, 5.92], [2.058, 6.228, 5.954], [-0.046, 6.247, 7.609], [4.192, 6.19, 7.51], [4.211, 2.06, 7.483], [-0.02, 10.492, 7.508], [8.312, 2.084, 7.469], [4.227, 10.446, 7.602], [-0.568, 0.059, 9.111], [7.565, 4.074, 9.047], [3.979, 8.275, 9.131], [4.957, 0.07, 9.071], [4.773, 4.089, 9.102], [0.206, 8.416, 9.144], [5.564, 6.384, 11.244], [1.459, 6.318, 11.267], [-0.015, 2.165, 11.21], [4.176, 2.101, 11.209], [6.95, 10.396, 11.251], [6.21, 0.416, 11.49], [2.693, 10.46, 11.258], [3.449, 4.66, 11.724], [3.545, 7.988, 11.718], [0.609, 8.789, 11.735], [6.298, 3.838, 11.482], [0.708, -0.397, 11.7], [6.25, 8.393, 12.931], [3.478, 0.029, 12.836], [-0.703, 6.295, 12.904], [0.678, 4.23, 12.852], [2.079, 2.129, 12.856], [4.855, 10.491, 12.9], [4.806, 5.732, 13.736], [-0.791, 1.57, 13.691], [2.149, 6.864, 13.799], [4.953, 2.697, 13.688], [-0.647, -1.462, 13.734], [2.01, 9.931, 13.798], [1.385, 0.066, 14.717], [6.956, 4.221, 14.749], [-0.013, 8.383, 14.756], [4.166, 8.41, 14.761], [2.773, 4.199, 14.714], [5.551, 0.045, 14.739], [6.258, 9.994, 15.649], [0.69, 5.789, 15.65], [3.482, 1.634, 15.606], [6.251, 6.8, 15.652], [0.68, 2.631, 15.612], [3.47, -1.523, 15.651], [3.471, 6.296, 16.581], [6.254, 2.132, 16.573], [0.687, 10.497, 16.579], [4.858, 4.206, 16.593], [-0.705, 0.054, 16.59], [2.076, 8.394, 16.606], [4.866, 8.904, 17.522], [-0.704, 4.71, 17.519], [2.084, 0.568, 17.502], [-0.704, 7.884, 17.525], [2.076, 3.698, 17.506], [4.866, -0.446, 17.518], [5.556, 6.294, 18.473], [-0.01, 2.132, 18.483], [2.776, 10.497, 18.466], [1.38, 6.292, 18.471], [4.166, 2.133, 18.484], [6.951, 10.494, 18.469], [3.472, 7.892, 19.403], [6.256, 3.7, 19.455], [0.687, -0.446, 19.42], [3.472, 4.712, 19.43], [6.256, 0.565, 19.455], [0.689, 8.896, 19.403], [0.688, 4.204, 20.378], [3.47, 0.059, 20.367], [6.257, 8.393, 20.328], [2.078, 2.133, 20.408], [4.866, 10.502, 20.357], [-0.708, 6.28, 20.367], [2.083, 6.786, 21.276], [4.85, 2.631, 21.352], [-0.702, -1.512, 21.281], [4.868, 5.77, 21.293], [-0.685, 1.639, 21.356], [2.08, 9.993, 21.267]]}, "structure_relaxed_in_r2scan": {"lattice_angstrom": [[8.351, 0.0, 0.0], [0.0, 12.527, 0.0], [-1.991, 2.127, 39.398]], "species": ["Ge", "Ge", "Ge", "Ge", "Ge", "Ge", "Nb", "Nb", "Nb", "Nb", "Nb", "Nb", "Nb", "Nb", "Nb", "Nb", "Nb", "Nb", "Nb", "Nb", "Nb", "Nb", "Nb", "Nb", "As", "As", "As", "As", "As", "As", "Ga", "Ga", "Ga", "Ga", "Ga", "Ga", "Sb", "Sb", "Sb", "Sb", "Sb", "Sb", "Ga", "Ga", "Ga", "Ga", "Ga", "Ga", "As", "As", "As", "As", "As", "As", "Ga", "Ga", "Ga", "Ga", "Ga", "Ga", "Sb", "Sb", "Sb", "Sb", "Sb", "Sb", "Ga", "Ga", "Ga", "Ga", "Ga", "Ga", "As", "As", "As", "As", "As", "As", "Ga", "Ga", "Ga", "Ga", "Ga", "Ga", "Sb", "Sb", "Sb", "Sb", "Sb", "Sb", "Ga", "Ga", "Ga", "Ga", "Ga", "Ga", "As", "As", "As", "As", "As", "As", "Ga", "Ga", "Ga", "Ga", "Ga", "Ga", "Sb", "Sb", "Sb", "Sb", "Sb", "Sb", "Ga", "Ga", "Ga", "Ga", "Ga", "Ga", "As", "As", "As", "As", "As", "Nb", "As", "Nb", "Nb", "Nb", "Nb", "Nb", "Nb", "Nb", "Nb", "Nb", "Nb", "Nb", "Nb", "Nb", "Nb", "Nb", "Nb", "Nb", "Ge", "Ge", "Ge", "Ge", "Ge", "Ge", "Nb", "Nb", "Nb", "Nb", "Nb", "Nb", "Nb", "Nb", "Nb", "Nb", "Nb", "Nb", "Nb", "Nb", "Nb", "Nb", "Nb", "Nb", "Ge", "Ge", "Ge", "Ge", "Ge", "Ge", "Nb", "Nb", "Nb", "Nb", "Nb", "Nb", "Nb", "Nb", "Nb", "Nb", "Nb", "Nb", "Nb", "Nb", "Nb", "Nb", "Nb", "Nb"], "cartesian_positions_angstrom": [[1.986, 6.273, -17.24], [6.162, 6.26, -17.245], [3.368, 10.441, -17.214], [4.776, 2.1, -17.208], [7.564, 10.47, -17.196], [0.582, 2.062, -17.18], [-0.042, 4.724, -16.248], [8.19, 7.808, -16.261], [2.614, 3.601, -16.202], [5.528, 8.93, -16.235], [2.783, 0.579, -16.082], [5.364, 11.968, -16.1], [4.079, 6.269, -15.385], [2.68, 8.366, -15.438], [5.468, 4.17, -15.419], [8.245, 12.53, -15.366], [1.305, 10.443, -15.216], [6.838, 2.091, -15.174], [6.701, 6.701, -14.292], [1.461, 5.86, -14.284], [1.202, 2.6, -14.18], [6.936, 9.934, -14.207], [4.22, 1.676, -13.943], [3.92, 10.849, -14.0], [4.764, 8.359, -13.756], [3.392, 4.191, -13.735], [7.641, 4.35, -13.689], [0.518, 8.221, -13.706], [1.972, 12.661, -13.596], [6.146, 12.36, -13.597], [6.535, 2.216, -12.317], [1.822, 10.277, -12.253], [2.15, 2.23, -11.724], [6.339, 6.426, -11.713], [2.002, 6.147, -11.73], [6.24, 10.212, -11.697], [3.985, 10.431, -10.394], [4.406, 2.085, -10.422], [-0.05, 2.067, -10.294], [0.067, 10.47, -10.244], [4.166, 6.267, -10.229], [8.348, 6.268, -10.031], [4.191, 12.522, -8.775], [4.149, 8.385, -8.684], [4.185, 4.14, -8.702], [0.027, 0.013, -8.636], [8.314, 4.116, -8.6], [0.043, 8.412, -8.582], [6.252, -0.028, -7.318], [6.23, 4.143, -7.261], [6.249, 8.397, -7.296], [2.134, 12.569, -7.308], [2.098, 4.126, -7.299], [2.118, 8.377, -7.24], [6.255, 10.447, -5.898], [6.254, 2.053, -5.907], [6.257, 6.278, -5.921], [2.099, 10.478, -5.904], [2.099, 2.085, -5.893], [2.094, 6.243, -5.916], [0.0, 10.439, -4.326], [8.351, 2.088, -4.326], [0.0, 6.264, -4.326], [4.176, 10.439, -4.326], [4.176, 2.088, -4.326], [4.176, 6.264, -4.326], [0.0, 0.0, -2.748], [8.351, 4.176, -2.748], [8.351, 8.351, -2.748], [4.176, 12.527, -2.748], [4.176, 4.176, -2.748], [4.176, 8.351, -2.748], [6.264, 0.0, -1.374], [6.264, 4.176, -1.374], [6.264, 8.351, -1.374], [2.088, 12.527, -1.374], [2.088, 4.176, -1.374], [2.088, 8.351, -1.374], [6.264, 10.439, 0.0], [6.264, 2.088, 0.0], [6.264, 6.264, 0.0], [2.088, 10.439, 0.0], [2.088, 2.088, 0.0], [2.088, 6.264, 0.0], [0.0, 10.439, 1.579], [8.351, 2.088, 1.579], [0.0, 6.264, 1.579], [4.176, 10.439, 1.579], [4.176, 2.088, 1.579], [4.176, 6.264, 1.579], [0.0, 0.0, 3.158], [8.351, 4.176, 3.158], [8.351, 8.351, 3.158], [4.176, 12.527, 3.158], [4.176, 4.176, 3.158], [4.176, 8.351, 3.158], [6.264, 0.0, 4.531], [6.264, 4.176, 4.531], [6.264, 8.351, 4.531], [2.088, 12.527, 4.531], [2.088, 4.176, 4.531], [2.088, 8.351, 4.531], [6.273, 10.427, 5.902], [6.26, 2.088, 5.878], [6.257, 6.275, 5.909], [2.131, 10.478, 5.952], [2.087, 2.089, 5.923], [2.048, 6.226, 5.949], [-0.056, 6.266, 7.585], [4.172, 6.199, 7.509], [4.198, 2.088, 7.492], [0.001, 10.507, 7.502], [8.325, 2.086, 7.488], [4.243, 10.45, 7.581], [-0.551, 0.061, 9.127], [7.521, 4.106, 8.974], [3.961, 8.287, 9.111], [5.048, 0.074, 8.97], [4.778, 4.112, 9.11], [0.207, 8.43, 9.123], [5.53, 6.36, 11.238], [1.489, 6.33, 11.248], [-0.032, 2.127, 11.225], [4.201, 2.13, 11.222], [6.988, 10.419, 11.244], [6.161, 0.407, 11.457], [2.672, 10.447, 11.242], [3.42, 4.656, 11.704], [3.567, 8.026, 11.71], [0.595, 8.751, 11.721], [6.36, 3.848, 11.441], [0.746, -0.395, 11.689], [6.254, 8.392, 12.9], [3.471, 0.022, 12.82], [-0.705, 6.294, 12.86], [0.694, 4.236, 12.828], [2.085, 2.129, 12.861], [4.868, 10.493, 12.856], [4.798, 5.735, 13.716], [-0.808, 1.56, 13.67], [2.166, 6.842, 13.778], [4.974, 2.707, 13.668], [-0.631, -1.475, 13.715], [2.0, 9.946, 13.779], [1.382, 0.074, 14.732], [6.965, 4.241, 14.761], [0.004, 8.366, 14.754], [4.159, 8.423, 14.758], [2.783, 4.189, 14.733], [5.554, 0.022, 14.753], [6.281, 9.99, 15.624], [0.7, 5.796, 15.643], [3.493, 1.631, 15.602], [6.234, 6.8, 15.625], [0.673, 2.63, 15.605], [3.466, -1.534, 15.642], [3.465, 6.296, 16.551], [6.257, 2.132, 16.526], [0.7, 10.494, 16.548], [4.863, 4.206, 16.59], [-0.699, 0.055, 16.59], [2.082, 8.394, 16.608], [4.876, 8.887, 17.508], [-0.699, 4.702, 17.516], [2.097, 0.557, 17.506], [-0.712, 7.898, 17.508], [2.065, 3.707, 17.51], [4.862, -0.442, 17.512], [5.561, 6.299, 18.462], [-0.006, 2.131, 18.471], [2.779, 10.489, 18.465], [1.385, 6.299, 18.468], [4.17, 2.132, 18.469], [6.957, 10.49, 18.458], [3.47, 7.897, 19.405], [6.244, 3.702, 19.425], [0.687, -0.438, 19.406], [3.478, 4.703, 19.411], [6.269, 0.56, 19.421], [0.692, 8.886, 19.402], [0.681, 4.202, 20.341], [3.479, 0.061, 20.331], [6.258, 8.393, 20.309], [2.081, 2.135, 20.424], [4.875, 10.498, 20.372], [-0.711, 6.286, 20.386], [2.072, 6.795, 21.29], [4.847, 2.627, 21.333], [-0.703, -1.532, 21.282], [4.869, 5.795, 21.287], [-0.684, 1.637, 21.334], [2.091, 9.994, 21.282]]}}], "notes_on_the_results": {"notes": ["in cell 1 the two interfaces together are rich in the semiconductor's anions, as the search could choose among a face's endings and add atoms; a real contact with fewer to draw on could have another barrier", "at electron barriers under 0.19 eV the Fermi level is inside r²SCAN's own conduction band, whose electrons may hold the barrier up", "the search could add or remove atoms at the chemical potentials given, as if from a reservoir, and the interface energy includes what that gained; had the two crystals been their only source, with pure elements left over or the alloy's proportions shifted, the same cells would give 0.72 J/m², or less if those elements reacted in turn", "along (001) this ordered alloy is a stack of pure planes, and the search tried only three of each face's four endings, so which parent compound's layer meets the contact, and a surplus of up to a plane, may come from that limit or from only a slight preference"]}, "run_times": ["structure search with the learned potential PET-MAD (192 atoms): 1,364 s on 16 vCPUs (AMD EPYC).", "r²SCAN relaxation of a contact's cell in our DFT code (192 atoms): 208 s on 32 vCPUs (AMD EPYC).", "r²SCAN single point of a contact's cell in our DFT code (192 atoms): 127 s on 32 vCPUs (AMD EPYC).", "r²SCAN single point of the bulk semiconductor in our DFT code (4 atoms): 6 s on 16 vCPUs (Intel Xeon).", "r²SCAN single points of the bulk references in our DFT code, 6 runs (1 to 8 atoms): 5 to 10 s each on 8 vCPUs (AMD EPYC, Intel Xeon).", "r²SCAN single points of the bulk references in our DFT code (2 atoms): 3 s on 16 vCPUs (AMD EPYC)."]}